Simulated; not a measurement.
{"material": "amorphous SiO₂/largely crystalline HfO₂ with an oxide layer of 75% Tb and 25% Pr", "family": "dipole layers between amorphous silica and largely crystalline hafnia", "design": {"dopant": "Pr", "codopant": "Tb", "share": 75}, "added_cations_1e14_per_cm2": {"Pr": 1.81, "Tb": 5.44}, "method": "Learned potentials made this structure. NEP89 quenched the two films, and PET-MAD relaxed them, and then, with every mass set to 25 u, melted the middle of the stack at 5000 K, held it at 3200 K for 4.5 ps, cooled it to 1400 K in 9 ps and then to 100 K, and relaxed it. r²SCAN in our DFT code at 500 eV (PAW, Γ point, dipole correction) then relaxed it for up to 12 steps, towards 0.12 eV/Å. Atoms tagged 0 stayed where the potentials put them, and those tagged 2 moved as one body. The undoped stacks' and crystalline oxides' values were calculated beforehand in our DFT code, with the same PAW files. A threshold shift is the vacuum step of a blank, which is the same stack with a layer of HfO₂, less this stack's. The learned potential is poor for open 4f shells, so it melted La in place of Pr, and only the DFT relaxation tells the two apart. There Pr is trivalent, with its 4f electrons held in the core, so their levels are left out of the gap. The learned potential is poor for open 4f shells, so it melted Y in place of Tb, and only the DFT relaxation tells the two apart. There Tb is trivalent, with its 4f electrons held in the core, so their levels are left out of the gap.", "check_against_measurements": "This method missed its check: for six elements, differences between mean shifts were 0.32 V off, where 0.25 was allowed and predicting no change gives 0.44. That supports a large change's direction, and not its size. The other quantities are unchecked. No measured shift was compared for Pr. No measured shift was compared for Tb.", "limits": "There is no silicon channel, gate metal or fixed charge, and the layer was put at the interface by hand. The potentials have no explicit long-range electrostatics. PET-MAD's energies favour large dipoles more than r²SCAN's do, so it probably exaggerates differences between layers. The slab's free faces can set its gap. The melt's height is fixed by an assumed volume for each oxide, which the added thickness mostly repeats.", "note": "This is one small glass. Its step scatters from glass to glass by 0.6 to 1.2 V, depending on the layer, so only the mean of many is a prediction. A state's shares are as our DFT code divides it among the atoms, and another division would give other shares.", "caution": "Some of these results are doubtful; see the notes after them.", "zero_of_the_shifts": "The blank only adds HfO₂ to HfO₂, which should shift nothing, yet its vacuum step lies 0.26 ± 0.05 V from that of the stack with no layer, for an unknown cause. So the zero of these shifts is unsure by about that much, and those from the blank were mostly more negative than the measured ones.", "threshold_shift_of_all_cells_V": {"mean": -0.464, "standard_error": 0.074, "cells": 128, "mean_from_the_stack_with_no_layer": -0.199}, "r2SCAN": {"vacuum_step_hafnia_less_silica_eV": -1.329, "slab_gap_eV": 4.222, "highest_filled_state_shares": {"O": 0.94, "Si": 0.01, "Hf": 0.03, "Tb": 0.02, "Pr": 0.0}, "lowest_empty_state_shares": {"O": 0.44, "Si": 0.0, "Hf": 0.54, "Tb": 0.02, "Pr": 0.01}, "threshold_shift_V": -0.599, "largest_force_left_eV_per_angstrom": 0.066, "dopants": {"Pr": {"effective_coordination_number": 5.07, "oxygen_bond_angstrom": 2.407, "share_of_its_oxygens_on_Si": 0.45, "share_of_its_oxygens_on_Hf": 0.45}, "Tb": {"effective_coordination_number": 5.34, "oxygen_bond_angstrom": 2.284, "share_of_its_oxygens_on_Si": 0.32, "share_of_its_oxygens_on_Hf": 0.64}}, "Si_O_Si_bridges": 42, "oxygens_on_one_Si": 12, "O_O_bonds": 0}, "structure_from_the_learned_potentials": {"cell_angstrom": [10.5, 10.5, 29.0], "elements": "O O O O Si O O Si Si Si O O Si O O O O Si Si O O O O O Si Si O Si O O O O O Si Si Si O Si Si Si Si O O O O O O Si O O O O O O O O O O Si Si Si O O Si O O Si O O O Si O O O O O Hf O O Hf O O O O Hf O O O O O O O Hf O Hf O Hf O O Hf O O Hf Hf Hf Hf O Hf Hf O O Hf O O Hf O O O O O O Hf Hf O Hf O O O O O Hf Hf Hf O O Hf O Hf O O Hf O O O Tb Pr Pr O O O O O O O Tb Tb O Tb O O Tb Tb O O", "tags": "10110100000110001001000101100101011111111000110110010101111011101001000121111222212212211111221112221112111221121212212121112112121222221221122211111111111111111111", "positions_angstrom": [[10.462, 6.094, 10.323], [8.428, 9.501, 7.251], [1.148, 2.768, 9.491], [0.16, 6.549, 12.976], [6.46, 1.243, 5.775], [6.463, 5.966, 12.551], [7.334, 5.438, 5.492], [0.918, 10.482, 6.289], [5.293, 10.36, 8.02], [8.407, 6.592, 5.95], [3.147, 2.494, 5.858], [8.757, 4.894, 12.004], [8.579, 9.146, 10.396], [2.041, 4.934, 5.828], [6.105, 4.55, 7.742], [6.341, 0.931, 7.367], [5.134, 10.382, 9.618], [0.314, 2.493, 8.102], [7.405, 8.448, 7.947], [1.465, 0.03, 9.92], [0.814, 1.424, 7.012], [8.409, 8.034, 5.12], [5.873, 8.886, 7.558], [4.95, 5.311, 9.916], [0.693, 5.272, 6.696], [4.969, 10.358, 11.221], [5.6, 1.282, 11.774], [3.574, 0.929, 5.903], [9.287, 2.164, 8.495], [4.956, 2.851, 9.798], [3.861, 0.274, 7.379], [3.426, 10.331, 11.698], [2.281, 0.068, 5.391], [0.925, 9.229, 9.104], [0.989, 0.45, 16.034], [10.239, 5.491, 11.824], [3.672, 4.368, 12.247], [1.343, 6.435, 9.512], [8.698, 1.736, 9.942], [7.398, 4.733, 12.871], [1.837, 0.079, 11.519], [7.872, 6.982, 7.442], [10.147, 10.115, 5.34], [5.003, 0.852, 5.105], [5.772, 9.258, 12.021], [2.469, 5.581, 10.264], [0.218, 3.897, 7.361], [6.076, 2.613, 10.968], [1.741, 1.742, 11.91], [9.927, 5.966, 5.925], [1.153, 6.205, 7.923], [4.036, 6.908, 11.962], [7.592, 0.254, 5.114], [0.927, 9.678, 12.431], [3.555, 4.084, 7.869], [7.397, 2.64, 10.074], [2.997, 3.034, 17.844], [6.535, 3.431, 12.309], [0.73, 2.747, 11.067], [6.264, 4.364, 6.11], [3.87, 5.528, 11.117], [9.936, 8.894, 9.557], [1.825, 7.982, 9.597], [4.898, 4.13, 8.782], [9.748, 2.105, 11.13], [6.743, 2.852, 5.66], [3.355, 4.049, 6.243], [0.729, 4.141, 11.894], [0.94, 9.397, 7.493], [4.732, 4.597, 5.554], [8.635, 9.6, 5.642], [7.422, 8.408, 9.544], [4.562, 9.573, 22.08], [8.461, 9.818, 17.92], [0.329, 2.215, 19.154], [8.463, 4.181, 20.31], [9.554, 4.234, 18.598], [7.331, 0.826, 23.839], [2.033, 9.571, 21.874], [0.791, 2.573, 23.462], [7.331, 7.829, 23.851], [8.247, 0.232, 10.197], [7.331, 4.322, 23.846], [4.888, 4.327, 23.888], [0.567, 8.203, 16.917], [4.887, 7.821, 23.891], [4.566, 2.575, 22.075], [8.217, 5.784, 18.31], [8.497, 0.84, 20.136], [8.333, 2.581, 18.141], [6.614, 7.796, 16.98], [4.014, 9.518, 17.723], [6.036, 2.574, 23.468], [9.809, 9.572, 22.083], [4.658, 4.294, 18.349], [3.305, 4.311, 20.22], [6.988, 2.474, 19.7], [4.889, 0.825, 23.891], [7.282, 6.082, 21.89], [6.034, 9.573, 23.472], [9.976, 4.761, 16.717], [3.32, 7.875, 20.239], [9.659, 0.972, 18.161], [0.786, 6.074, 23.464], [2.182, 2.639, 19.697], [4.288, 9.607, 19.645], [9.34, 7.813, 16.06], [3.448, 7.823, 22.359], [6.03, 6.074, 23.472], [1.838, 6.964, 16.024], [0.964, 4.63, 19.15], [8.695, 7.825, 22.373], [2.344, 1.2, 15.587], [7.281, 9.575, 21.886], [7.066, 6.301, 19.819], [4.565, 6.075, 22.072], [10.143, 4.327, 23.893], [0.884, 10.237, 17.599], [2.084, 7.826, 23.838], [6.026, 4.482, 19.804], [9.811, 6.077, 22.078], [2.107, 6.284, 19.721], [7.597, 9.238, 16.008], [5.568, 2.474, 18.22], [3.451, 4.324, 22.356], [6.255, 0.226, 16.053], [5.616, 5.349, 16.989], [2.038, 2.576, 21.874], [7.285, 7.822, 14.466], [2.084, 4.32, 23.831], [7.503, 9.499, 19.733], [3.453, 0.824, 22.357], [8.699, 4.325, 22.371], [10.144, 0.825, 23.891], [9.814, 2.577, 22.079], [0.789, 9.571, 23.464], [8.46, 7.777, 20.282], [8.701, 0.824, 22.368], [2.084, 0.821, 23.828], [5.958, 0.332, 19.724], [5.756, 7.658, 13.161], [2.035, 6.08, 21.878], [10.142, 7.822, 23.895], [7.286, 2.579, 21.885], [3.149, 2.766, 13.707], [7.067, 1.755, 14.436], [2.455, 6.425, 13.711], [3.266, 5.905, 18.095], [0.822, 7.351, 18.7], [7.654, 4.378, 14.432], [0.764, 9.552, 15.236], [4.397, 7.504, 14.637], [10.198, 1.44, 16.253], [8.418, 10.349, 14.482], [1.633, 4.794, 16.754], [4.364, 1.166, 16.741], [5.942, 8.081, 19.637], [7.821, 5.984, 16.127], [3.235, 0.88, 20.105], [4.875, 2.212, 14.848], [9.775, 8.767, 13.599], [4.525, 7.388, 16.813], [2.374, 4.384, 14.807], [8.597, 8.638, 11.875]]}, "structure_after_r2SCAN": {"cell_angstrom": [10.5, 10.5, 29.0], "elements": "O O O O Si O O Si Si Si O O Si O O O O Si Si O O O O O Si Si O Si O O O O O Si Si Si O Si Si Si Si O O O O O O Si O O O O O O O O O O Si Si Si O O Si O O Si O O O Si O O O O O Hf O O Hf O O O O Hf O O O O O O O Hf O Hf O Hf O O Hf O O Hf Hf Hf Hf O Hf Hf O O Hf O O Hf O O O O O O Hf Hf O Hf O O O O O Hf Hf Hf O O Hf O Hf O O Hf O O O Tb Pr Pr O O O O O O O Tb Tb O Tb O O Tb Tb O O", "tags": "10110100000110001001000101100101011111111000110110010101111011101001000121111222212212211111221112221112111221121212212121112112121222221221122211111111111111111111", "positions_angstrom": [[10.496, 6.103, 10.3], [8.428, 9.501, 7.251], [1.156, 2.784, 9.48], [0.243, 6.587, 12.933], [6.46, 1.243, 5.775], [6.528, 6.022, 12.452], [7.334, 5.438, 5.492], [0.918, 10.482, 6.289], [5.293, 10.36, 8.02], [8.407, 6.592, 5.95], [3.147, 2.494, 5.858], [8.823, 4.923, 11.976], [8.574, 9.146, 10.405], [2.041, 4.934, 5.828], [6.105, 4.55, 7.742], [6.341, 0.931, 7.367], [5.152, 10.434, 9.615], [0.314, 2.493, 8.102], [7.405, 8.448, 7.947], [1.496, 0.074, 9.866], [0.814, 1.424, 7.012], [8.409, 8.034, 5.12], [5.873, 8.886, 7.558], [5.008, 5.358, 9.854], [0.693, 5.272, 6.696], [4.975, 10.432, 11.213], [5.54, 1.373, 11.79], [3.574, 0.929, 5.903], [9.287, 2.164, 8.495], [4.918, 2.88, 9.816], [3.861, 0.274, 7.379], [3.436, 10.34, 11.677], [2.281, 0.068, 5.391], [0.926, 9.257, 9.101], [0.988, 0.701, 15.876], [10.305, 5.517, 11.807], [3.759, 4.538, 12.21], [1.367, 6.465, 9.494], [8.69, 1.74, 9.938], [7.444, 4.789, 12.802], [1.856, 0.11, 11.467], [7.872, 6.982, 7.442], [10.147, 10.115, 5.34], [5.003, 0.852, 5.105], [5.858, 9.397, 12.005], [2.52, 5.648, 10.243], [0.218, 3.897, 7.361], [6.068, 2.653, 10.946], [1.742, 1.756, 11.879], [9.927, 5.966, 5.925], [1.153, 6.205, 7.923], [4.148, 7.063, 11.814], [7.592, 0.254, 5.114], [0.931, 9.672, 12.319], [3.555, 4.084, 7.869], [7.36, 2.61, 10.022], [3.002, 3.277, 17.668], [6.593, 3.478, 12.252], [0.731, 2.768, 11.048], [6.264, 4.364, 6.11], [3.949, 5.648, 11.042], [9.938, 8.94, 9.569], [1.829, 8.015, 9.586], [4.898, 4.13, 8.782], [9.734, 2.162, 11.119], [6.743, 2.852, 5.66], [3.355, 4.049, 6.243], [0.784, 4.157, 11.879], [0.94, 9.397, 7.493], [4.732, 4.597, 5.554], [8.635, 9.6, 5.642], [7.42, 8.426, 9.538], [4.536, 9.82, 21.876], [8.479, 10.047, 17.752], [0.314, 2.464, 18.958], [8.454, 4.367, 20.111], [9.573, 4.455, 18.42], [7.304, 1.074, 23.636], [2.007, 9.818, 21.67], [0.764, 2.82, 23.259], [7.304, 8.076, 23.648], [8.257, 0.244, 10.275], [7.304, 4.569, 23.642], [4.861, 4.574, 23.685], [0.638, 8.454, 16.742], [4.861, 8.068, 23.687], [4.54, 2.822, 21.871], [8.247, 6.008, 18.164], [8.473, 1.087, 19.939], [8.336, 2.823, 17.932], [6.656, 8.005, 16.917], [3.971, 9.733, 17.544], [6.009, 2.821, 23.265], [9.783, 9.82, 21.879], [4.668, 4.526, 18.179], [3.306, 4.554, 20.029], [7.012, 2.751, 19.511], [4.862, 1.073, 23.687], [7.256, 6.329, 21.687], [6.008, 9.82, 23.268], [9.976, 4.976, 16.546], [3.293, 8.116, 20.048], [9.649, 1.214, 17.977], [0.759, 6.321, 23.261], [2.165, 2.892, 19.502], [4.246, 9.849, 19.461], [9.412, 8.032, 15.925], [3.421, 8.07, 22.156], [6.004, 6.321, 23.268], [1.888, 7.21, 15.826], [0.975, 4.852, 18.995], [8.668, 8.072, 22.17], [2.337, 1.468, 15.444], [7.254, 9.822, 21.683], [7.04, 6.577, 19.603], [4.538, 6.323, 21.868], [10.117, 4.574, 23.69], [0.89, 10.507, 17.442], [2.058, 8.074, 23.634], [6.017, 4.752, 19.634], [9.784, 6.324, 21.875], [2.126, 6.514, 19.536], [7.625, 9.417, 15.895], [5.594, 2.731, 18.045], [3.424, 4.572, 22.153], [6.292, 0.41, 15.952], [5.651, 5.574, 16.837], [2.011, 2.823, 21.67], [7.354, 7.893, 14.405], [2.058, 4.568, 23.627], [7.461, 9.751, 19.532], [3.426, 1.071, 22.154], [8.672, 4.573, 22.168], [10.118, 1.072, 23.688], [9.787, 2.824, 21.876], [0.763, 9.818, 23.26], [8.425, 8.033, 20.079], [8.675, 1.072, 22.165], [2.058, 1.069, 23.624], [5.918, 0.56, 19.491], [5.873, 7.744, 13.046], [2.008, 6.327, 21.674], [10.115, 8.069, 23.692], [7.26, 2.826, 21.681], [3.158, 2.909, 13.608], [7.101, 1.91, 14.314], [2.562, 6.583, 13.566], [3.284, 6.137, 17.916], [0.85, 7.56, 18.499], [7.672, 4.432, 14.362], [0.816, 9.799, 15.082], [4.495, 7.652, 14.486], [10.168, 1.662, 16.057], [8.433, 10.454, 14.332], [1.648, 5.044, 16.588], [4.381, 1.383, 16.624], [5.894, 8.33, 19.468], [7.848, 6.158, 15.982], [3.217, 1.132, 19.907], [4.892, 2.385, 14.739], [9.796, 8.816, 13.552], [4.54, 7.624, 16.662], [2.454, 4.588, 14.686], [8.558, 8.551, 11.854]]}, "notes_on_the_results": {"known_limit": "Where our DFT code holds a lanthanide's 4f shell in the core, it uses pslibrary's PAW files with an added f projector. That projector was set by agreement with VASP, so a repeat in VASP isn't wholly independent. "}, "run_times": ["melt and quench of 2 cells with the learned potential PET-MAD, 64 runs (164 atoms): 2,642 to 5,636 s each on 4 vCPUs (AMD EPYC, Intel Xeon).", "r²SCAN relaxation in our DFT code, 128 runs (164 atoms): 145 to 1,518 s each on 16 vCPUs (AMD EPYC, Intel Xeon).", "HSE06 single point in our DFT code, 4 runs (164 atoms): 459 to 726 s each on 16 vCPUs (AMD EPYC)."]}